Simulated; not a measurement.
{"material": "amorphous SiO₂/largely crystalline HfO₂ with an oxide layer of 50% Sn and 50% Te", "family": "dipole layers between amorphous silica and largely crystalline hafnia", "design": {"dopant": "Sn", "codopant": "Te", "share": 50}, "added_cations_1e14_per_cm2": {"Sn": 3.63, "Te": 3.63}, "method": "Learned potentials made this structure. NEP89 quenched the two films, and PET-MAD relaxed them, and then, with every mass set to 25 u, melted the middle of the stack at 5000 K, held it at 3200 K for 4.5 ps, cooled it to 1400 K in 9 ps and then to 100 K, and relaxed it. r²SCAN at 500 eV (PAW, Γ point, dipole correction) then relaxed it for up to 12 steps, towards 0.12 eV/Å. Atoms tagged 0 stayed where the potentials put them, and those tagged 2 moved as one body. The undoped stacks' and crystalline oxides' values were calculated beforehand in the DFT code, with the same PAW files. A threshold shift is the vacuum step of a blank, which is the same stack with a layer of HfO₂, less this stack's.", "check_against_measurements": "This method missed its check: for six elements, differences between mean shifts were 0.32 V off, where 0.25 was allowed and predicting no change gives 0.44. That supports a large change's direction, and not its size. The other quantities are unchecked. No measured shift was compared for Sn. No measured shift was compared for Te.", "limits": "There is no silicon channel, gate metal or fixed charge, and the layer was put at the interface by hand. The potentials have no explicit long-range electrostatics. PET-MAD's energies favour large dipoles more than r²SCAN's do, so it probably exaggerates differences between layers. The slab's free faces can set its gap. The melt's height is fixed by an assumed volume for each oxide, which the added thickness mostly repeats.", "note": "This is one small glass. Its step scatters from glass to glass by 0.6 to 1.2 V, depending on the layer, so only the mean of many is a prediction. A state's shares are as the DFT code divides it among the atoms, and another division would give other shares.", "zero_of_the_shifts": "The blank only adds HfO₂ to HfO₂, which should shift nothing, yet its vacuum step lies 0.26 ± 0.05 V from that of the stack with no layer, for an unknown cause. So the zero of these shifts is unsure by about that much, and those from the blank were mostly more negative than the measured ones.", "threshold_shift_of_all_cells_V": {"mean": -0.39, "standard_error": 0.078, "cells": 126, "mean_from_the_stack_with_no_layer": -0.134}, "r2SCAN": {"vacuum_step_hafnia_less_silica_eV": -1.054, "slab_gap_eV": 2.93, "highest_filled_state_shares": {"O": 0.95, "Si": 0.0, "Hf": 0.05, "Te": 0.0, "Sn": 0.0}, "lowest_empty_state_shares": {"O": 0.47, "Si": 0.01, "Hf": 0.05, "Te": 0.27, "Sn": 0.19}, "threshold_shift_V": -0.311, "largest_force_left_eV_per_angstrom": 0.074, "dopants": {"Sn": {"effective_coordination_number": 4.61, "oxygen_bond_angstrom": 2.009, "share_of_its_oxygens_on_Si": 0.41, "share_of_its_oxygens_on_Hf": 0.41}, "Te": {"effective_coordination_number": 3.27, "oxygen_bond_angstrom": 1.907, "share_of_its_oxygens_on_Si": 0.0, "share_of_its_oxygens_on_Hf": 0.75}}, "Si_O_Si_bridges": 44, "oxygens_on_one_Si": 8, "O_O_bonds": 0}, "structure_from_the_learned_potentials": {"cell_angstrom": [10.5, 10.5, 30.0], "elements": "O O O O O Si Si O Si Si Si Si O O O O O O Si O O O Si O Si Si O Si Si O O O O O O Si O O O O Si O O O O Si Si Si O O O Si Si Si O O O O O O O Si O O O Si O O Si Si O O Hf O O O Hf Hf O O O O Hf O O Hf O O Hf O Hf O O O Hf O O O O O Hf Hf O O O O O O O Hf O O O O O O O Hf Hf Hf Hf O O O O O Hf O O Hf Hf O O Hf Hf O O Hf Hf O Hf Hf O O Te O Te O Sn O O O O O O O Te O Sn Sn O O Te O O O Sn O", "tags": "000111011101001011000011101100111010001100010100101011000010011110001111122112112121112111222211122221122222211211121122211122222212112112111221111111111111111111111111", "positions_angstrom": [[0.65, 7.372, 8.754], [7.923, 1.244, 8.982], [8.606, 9.774, 5.969], [3.326, 1.41, 16.046], [4.473, 4.621, 10.69], [7.435, 7.162, 10.08], [7.054, 9.508, 6.412], [6.388, 8.351, 10.339], [8.275, 2.806, 9.362], [5.599, 5.329, 11.661], [3.577, 5.791, 7.344], [3.347, 9.63, 12.542], [9.646, 9.429, 8.277], [1.666, 3.479, 5.417], [8.966, 7.652, 10.302], [0.365, 2.667, 7.515], [1.398, 4.057, 15.302], [2.45, 6.182, 11.237], [6.63, 6.561, 7.147], [2.725, 1.775, 7.039], [2.504, 6.864, 6.745], [7.392, 6.573, 8.592], [2.574, 1.44, 14.574], [0.733, 1.427, 11.301], [6.936, 2.873, 12.121], [6.426, 0.661, 8.72], [5.752, 0.345, 10.153], [0.511, 3.035, 11.041], [10.016, 9.482, 6.709], [9.395, 3.806, 5.644], [9.723, 3.127, 10.04], [6.941, 5.944, 11.006], [7.44, 9.849, 12.206], [0.58, 0.2, 6.526], [5.998, 1.685, 12.72], [1.262, 1.297, 7.528], [8.175, 3.65, 7.958], [7.003, 2.709, 5.718], [9.252, 3.404, 15.537], [7.12, 3.103, 10.503], [0.353, 3.848, 6.369], [1.536, 0.612, 8.957], [5.041, 6.431, 7.436], [4.912, 9.479, 12.251], [3.737, 4.37, 6.598], [3.188, 6.617, 12.61], [5.783, 1.675, 6.027], [3.136, 2.977, 6.033], [0.319, 3.652, 12.521], [4.432, 2.27, 5.3], [2.687, 10.187, 11.184], [7.929, 3.869, 6.371], [2.913, 4.943, 10.287], [1.313, 0.156, 10.488], [6.676, 9.743, 7.985], [6.801, 7.912, 6.242], [5.627, 1.62, 7.662], [6.175, 0.134, 5.586], [4.8, 6.502, 12.447], [0.434, 5.36, 6.985], [0.163, 8.031, 6.292], [10.13, 8.425, 9.473], [0.345, 9.368, 10.569], [6.184, 4.216, 12.673], [2.791, 8.147, 12.978], [0.928, 6.899, 7.198], [2.892, 5.455, 8.776], [7.207, 5.324, 6.26], [6.144, 9.672, 11.226], [2.859, 4.209, 14.605], [1.856, 3.71, 10.4], [8.622, 0.971, 14.815], [8.37, 10.419, 20.463], [1.478, 0.17, 22.687], [10.222, 8.275, 24.697], [7.743, 3.468, 17.408], [3.046, 2.371, 19.097], [3.225, 1.586, 23.17], [1.668, 3.27, 20.194], [3.402, 1.387, 20.976], [6.726, 0.216, 24.642], [4.736, 0.99, 18.722], [10.223, 6.835, 23.173], [10.328, 6.091, 16.466], [8.766, 8.128, 16.04], [6.615, 2.474, 18.918], [4.973, 7.949, 22.883], [10.16, 9.383, 19.955], [9.537, 8.563, 17.98], [10.448, 2.599, 17.721], [4.974, 9.422, 24.272], [8.485, 5.421, 22.688], [3.224, 0.217, 24.643], [8.471, 7.947, 22.886], [1.312, 10.418, 20.53], [2.956, 6.492, 20.846], [9.739, 10.324, 17.152], [6.72, 8.275, 24.7], [4.974, 2.701, 22.88], [6.726, 5.466, 24.642], [4.974, 4.172, 24.27], [9.938, 2.856, 19.731], [3.708, 9.223, 17.012], [10.227, 5.466, 24.647], [3.224, 5.467, 24.645], [3.225, 8.277, 24.698], [8.485, 0.169, 22.688], [1.476, 5.419, 22.688], [10.226, 0.215, 24.645], [8.869, 1.506, 16.856], [10.206, 1.26, 21.023], [8.475, 2.698, 22.885], [10.094, 4.124, 21.277], [10.333, 6.664, 21.05], [8.025, 5.689, 14.683], [1.474, 7.948, 22.886], [8.535, 1.404, 19.02], [4.358, 5.113, 17.396], [3.223, 6.837, 23.172], [6.722, 6.836, 23.173], [1.475, 9.422, 24.272], [8.417, 6.887, 18.9], [6.582, 1.348, 20.758], [10.498, 4.933, 18.957], [4.979, 0.174, 22.687], [10.226, 3.025, 24.694], [8.475, 9.421, 24.272], [6.723, 3.026, 24.696], [1.477, 2.698, 22.883], [1.477, 4.171, 24.272], [8.671, 5.561, 20.523], [3.227, 3.026, 24.697], [4.95, 8.914, 19.277], [1.235, 5.189, 20.661], [6.724, 1.588, 23.172], [6.699, 1.276, 17.125], [1.797, 0.84, 18.9], [8.478, 4.171, 24.272], [6.674, 7.763, 19.522], [3.01, 9.238, 20.703], [4.947, 10.48, 20.608], [10.226, 1.585, 23.17], [4.976, 5.422, 22.686], [7.985, 3.742, 19.892], [2.296, 8.25, 16.231], [6.25, 5.459, 16.71], [3.381, 7.733, 19.394], [5.76, 10.078, 15.091], [4.915, 0.359, 16.705], [2.549, 4.123, 17.922], [7.794, 9.349, 18.764], [6.727, 9.274, 20.983], [1.097, 8.31, 17.678], [0.942, 1.353, 14.655], [4.921, 3.562, 18.686], [3.06, 0.1, 13.787], [7.206, 4.17, 15.694], [8.382, 2.586, 12.745], [0.68, 4.355, 17.105], [9.988, 2.497, 13.911], [4.938, 6.541, 18.884], [3.025, 6.601, 16.725], [9.498, 6.84, 14.946], [6.946, 6.546, 21.044], [4.125, 4.32, 15.58], [3.013, 2.803, 13.773], [7.007, 0.388, 13.828], [2.716, 5.588, 13.746]]}, "structure_after_r2SCAN": {"cell_angstrom": [10.5, 10.5, 30.0], "elements": "O O O O O Si Si O Si Si Si Si O O O O O O Si O O O Si O Si Si O Si Si O O O O O O Si O O O O Si O O O O Si Si Si O O O Si Si Si O O O O O O O Si O O O Si O O Si Si O O Hf O O O Hf Hf O O O O Hf O O Hf O O Hf O Hf O O O Hf O O O O O Hf Hf O O O O O O O Hf O O O O O O O Hf Hf Hf Hf O O O O O Hf O O Hf Hf O O Hf Hf O O Hf Hf O Hf Hf O O Te O Te O Sn O O O O O O O Te O Sn Sn O O Te O O O Sn O", "tags": "000111011101001011000011101100111010001100010100101011000010011110001111122112112121112111222211122221122222211211121122211122222212112112111221111111111111111111111111", "positions_angstrom": [[0.65, 7.372, 8.754], [7.923, 1.244, 8.982], [8.606, 9.774, 5.969], [3.089, 1.636, 15.946], [4.436, 4.684, 10.739], [7.413, 7.206, 10.069], [7.054, 9.508, 6.412], [6.404, 8.423, 10.354], [8.26, 2.813, 9.353], [5.552, 5.393, 11.712], [3.577, 5.791, 7.344], [3.306, 9.719, 12.534], [9.646, 9.429, 8.277], [1.666, 3.479, 5.417], [8.953, 7.668, 10.279], [0.365, 2.667, 7.515], [1.165, 4.1, 15.297], [2.456, 6.293, 11.217], [6.63, 6.561, 7.147], [2.725, 1.775, 7.039], [2.504, 6.864, 6.745], [7.392, 6.573, 8.592], [2.397, 1.589, 14.459], [0.725, 1.479, 11.283], [6.877, 2.899, 12.054], [6.426, 0.661, 8.72], [5.752, 0.381, 10.158], [0.464, 3.083, 11.052], [10.016, 9.482, 6.709], [9.395, 3.806, 5.644], [9.7, 3.147, 10.02], [6.868, 6.044, 11.038], [7.366, 9.923, 12.303], [0.58, 0.2, 6.526], [5.862, 1.77, 12.649], [1.262, 1.297, 7.528], [8.175, 3.65, 7.958], [7.003, 2.709, 5.718], [8.983, 3.593, 15.444], [7.074, 3.154, 10.444], [0.353, 3.848, 6.369], [1.536, 0.612, 8.957], [5.041, 6.431, 7.436], [4.875, 9.536, 12.268], [3.737, 4.37, 6.598], [3.109, 6.699, 12.643], [5.783, 1.675, 6.027], [3.136, 2.977, 6.033], [0.18, 3.73, 12.499], [4.432, 2.27, 5.3], [2.677, 10.222, 11.148], [7.929, 3.869, 6.371], [2.881, 5.008, 10.309], [1.29, 0.193, 10.49], [6.676, 9.743, 7.985], [6.801, 7.912, 6.242], [5.627, 1.62, 7.662], [6.175, 0.134, 5.586], [4.728, 6.496, 12.577], [0.434, 5.36, 6.985], [0.163, 8.031, 6.292], [10.136, 8.435, 9.472], [0.331, 9.39, 10.574], [6.221, 4.271, 12.662], [2.755, 8.245, 12.998], [0.928, 6.899, 7.198], [2.892, 5.455, 8.776], [7.207, 5.324, 6.26], [6.124, 9.726, 11.258], [2.619, 4.345, 14.605], [1.809, 3.797, 10.449], [8.395, 1.138, 14.873], [8.01, 10.881, 20.45], [1.112, 0.637, 22.66], [9.856, 8.742, 24.67], [7.453, 3.937, 17.357], [2.716, 2.812, 19.102], [2.859, 2.054, 23.143], [1.335, 3.738, 20.173], [3.032, 1.826, 20.957], [6.36, 0.684, 24.615], [4.419, 1.395, 18.7], [9.857, 7.302, 23.146], [10.338, 6.432, 16.11], [8.476, 8.38, 16.144], [6.291, 2.918, 18.903], [4.607, 8.417, 22.856], [9.828, 9.847, 19.956], [9.228, 9.019, 18.029], [10.111, 3.003, 17.706], [4.608, 9.89, 24.245], [8.119, 5.888, 22.66], [2.858, 0.684, 24.616], [8.105, 8.414, 22.858], [0.978, 10.897, 20.517], [2.614, 6.96, 20.822], [9.449, 10.743, 17.197], [6.354, 8.743, 24.673], [4.608, 3.168, 22.853], [6.36, 5.933, 24.615], [4.608, 4.639, 24.244], [9.597, 3.314, 19.685], [3.399, 9.551, 16.982], [9.861, 5.933, 24.62], [2.858, 5.935, 24.618], [2.859, 8.744, 24.671], [8.119, 0.637, 22.66], [1.11, 5.887, 22.661], [9.86, 0.682, 24.618], [8.531, 1.897, 16.823], [9.85, 1.728, 20.993], [8.108, 3.165, 22.858], [9.739, 4.598, 21.216], [9.965, 7.116, 21.003], [7.791, 5.961, 14.75], [1.108, 8.415, 22.86], [8.181, 1.856, 18.994], [4.023, 5.507, 17.374], [2.857, 7.304, 23.145], [6.356, 7.304, 23.146], [1.108, 9.889, 24.246], [8.06, 7.324, 18.893], [6.229, 1.799, 20.735], [10.197, 5.379, 18.85], [4.613, 0.641, 22.66], [9.86, 3.492, 24.667], [8.109, 9.888, 24.245], [6.356, 3.494, 24.669], [1.111, 3.165, 22.856], [1.111, 4.638, 24.245], [8.292, 6.01, 20.51], [2.86, 3.493, 24.67], [4.588, 9.337, 19.274], [0.878, 5.663, 20.62], [6.357, 2.055, 23.144], [6.357, 1.755, 17.066], [1.467, 1.294, 18.876], [8.112, 4.639, 24.245], [6.321, 8.2, 19.497], [2.649, 9.678, 20.664], [4.592, 10.908, 20.595], [9.86, 2.052, 23.144], [4.609, 5.89, 22.659], [7.63, 4.196, 19.854], [1.98, 8.604, 16.191], [5.888, 5.869, 16.641], [3.03, 8.166, 19.362], [5.579, 10.307, 15.173], [4.653, 0.674, 16.705], [2.228, 4.518, 17.877], [7.448, 9.8, 18.756], [6.369, 9.728, 20.963], [0.754, 8.665, 17.604], [0.777, 1.412, 14.475], [4.595, 3.995, 18.694], [2.979, 0.255, 13.718], [6.802, 4.541, 15.677], [8.307, 2.467, 12.634], [0.382, 4.701, 17.016], [9.819, 2.64, 13.918], [4.572, 6.968, 18.851], [2.712, 6.96, 16.653], [9.167, 7.229, 14.9], [6.569, 7.0, 21.02], [3.86, 4.521, 15.614], [2.832, 2.983, 13.713], [6.828, 0.533, 13.856], [2.483, 5.723, 13.748]]}, "run_times": ["melt and quench of 2 cells with the learned potential PET-MAD, 64 runs (168 atoms): 2,907 to 5,144 s each on 4 vCPUs (AMD EPYC).", "r²SCAN relaxation, 128 runs (168 atoms): 144 to 926 s each on 16 vCPUs (AMD EPYC, Intel Xeon).", "HSE06 single point, 4 runs (168 atoms): 432 to 620 s each on 16 vCPUs (AMD EPYC)."]}